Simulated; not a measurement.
{"formula": "CdSiP2", "space_group": "I-42d", "property": "the optical frequencies, with the atoms that move in each", "method": {"name": "lattice dynamics at Γ, starting from the crystal as relaxed in OFR2", "program": "VASP 6.6.1", "run_in": "OFR2", "as_run": ["VASP calculated the vibrations at Γ from displacements in OFR2, for the relaxed crystal."], "in_general": "The harmonic frequencies at the zone centre of the primitive cell are calculated in the ground state's own method and magnetic order, for a metal or an insulator. They leave out the longitudinal shift, anharmonicity and the rest of the zone, so they can't show that a crystal is stable. Against 15 or more crystals' measurements, r²SCAN's and HSE06's highest frequency was typically 2 or 3% off, more if soft. Our DFT code gives the force constants, or VASP the forces on displaced atoms, from which our own scripts take them. The scripts impose the crystal's symmetry and the acoustic sum rule, and find the modes."}, "notes": ["VASP calculated the vibrations at Γ from displacements in OFR2, for the relaxed crystal."], "structure": {"cell": {"a": 5.666, "c": 10.479}, "sites": [["Cd", "4a", 0, 0, 0], ["Si", "4b", 0, 0, 0.5], ["P", "8d", 0.2941, 0.25, 0.125]], "relaxed_in": "OFR2", "starting_structure": "a calculated one from the Open Quantum Materials Database"}, "values": {"lowest_optical_vibration_at_Γ_in_cm⁻¹": 64, "highest_vibration_at_Γ_without_the_longitudinal_shift_in_cm⁻¹": 473}, "notes_on_the_results": {"notes": ["Optical vibrations at Γ in cm⁻¹, each with the element that has the largest share of its kinetic energy: 64 (×2, 82% Cd), 86 (92% Cd), 106 (37% Cd), 151 (×2, 34% P), 244 (×2, 48% P), 281 (×2, 85% P), 294 (100% P), 295 (85% P), 308 (60% P), 319 (100% P), 373 (100% P), 438 (65% Si), 441 (×2, 61% Si), 472 (55% P), 473 (×2, 53% Si). In a polar crystal these are the transverse frequencies.", "Each element's frequency in cm⁻¹, if one of its atoms moved in every primitive cell, all in step, with the other atoms held, as a root mean square over sites and directions: Cd 121, Si 365 and P 319. The root mean square of all the frequencies at Γ, with the three acoustic ones as zero, is 296 cm⁻¹."]}, "run_times": {"this_calculation": ["VASP, OFR2 forces in one displaced cell for Γ phonons, 12 runs (8 atoms, 147 k-points): 79 s to 2.1 min each on 16 vCPUs, summing to 21 min."]}}